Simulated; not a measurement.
{"formula": "Ba5P2", "space_group": "C2/c", "property": "relaxed structure and formation energy", "method": {"name": "r²SCAN+rVV10", "program": "dft", "known_error": "On compounds with a large volume per atom in our tests, it missed measured formation enthalpies by 0.06 eV per atom and volumes by 1.7% on average. Its competing phases and elements may have used any of our builds. Put on one zero, their energies agreed within 0.13 meV per atom in nine of ten, but about one magnetic run in fifty ended in another state."}, "notes": ["The hull is built from a list of measured and predicted phases of these elements, in the same method. Most of those were relaxed by a learned potential and then loosely by DFT, which in a few left the potential's cell as it was.", "The states at the Fermi level are averaged over about 0.1 eV.", "A label such as Ba1 counts that element's sites, in the structure's order.", "The formation energy is relative to bcc Ba and black P (measured enthalpies usually start from red P or else from white P, which lies higher).", "Our list of phases has no other structure of this formula, so none was compared."], "caution": "Some of these results are doubtful; see the notes after them.", "structure": {"cell": {"a": 17.63, "b": 7.455, "c": 8.566, "beta": 97.42}, "sites": [["Ba", "4e", 0, 0.0824, 0.25], ["Ba", "8f", 0.0879, 0.3966, 0.9225], ["Ba", "8f", 0.2182, 0.0776, 0.3307], ["P", "8f", 0.1061, 0.1965, 0.59]], "relaxed_in": "r²SCAN+rVV10", "before_relaxation": {"source": "a calculated one from the Alexandria database", "space_group": "C2/c", "cell": {"a": 19.338, "b": 7.592, "c": 8.383, "beta": 96.32}, "sites": [["Ba", "4e", 0, 0.0704, 0.25], ["Ba", "8f", 0.0945, 0.4264, 0.9116], ["Ba", "8f", 0.2049, 0.0641, 0.3194], ["P", "8f", 0.1049, 0.1873, 0.5852]]}}, "values": {"formation_energy_eV_per_atom": -0.872, "energy_above_hull_meV_per_atom": 35, "cohesive_energy_eV_per_atom": 3.48, "band_gap_eV": 0.0, "states_at_fermi_level_per_eV_per_atom": 0.52, "unenhanced_sommerfeld_coefficient_mJ_per_K2_per_mol_of_atoms": 1.23, "density_g_per_cm3": 4.45, "volume_Å3_per_atom": 39.87, "magnetic_order": "ferromagnetic", "kind_of_order_is_decided_in_this_method": false, "net_moment_μB_per_formula_unit": 1.96, "dimensions_of_bonding": 3, "is_polar": false, "nearest_neighbours_Å": {"Ba–P": 3.22}, "neighbours": {"Ba1": "4 P (2 at 3.22 and 2 at 3.36 Å) [BaP₄, with angles of 95, 100, 104 and 151°]", "Ba2": "3 P (1 at 3.27, 1 at 3.35 and 1 at 3.72 Å) [BaP₃, with angles of 89, 114 and 140°]", "Ba3": "3 P (1 at 3.28, 1 at 3.36 and 1 at 3.51 Å) [BaP₃, flat, with angles of 103, 109 and 148°]", "P": "8 Ba at 3.22 to 3.72 Å"}, "shortest_distances_of_other_pairs_Å": {"Ba–Ba": 3.82}, "lowest_mixture_of_other_formulas": [{"formula": "Ba5P3", "space_group": "P6_3/mcm", "share_of_atoms": 0.762, "formation_energy_eV_per_atom": -1.191, "structure_is_by_analogy": true}, {"formula": "Ba", "share_of_atoms": 0.238}], "energy_above_that_mixture_meV_per_atom": 35}, "notes_on_the_results": {"notes": ["DFT reaches this structure both by itself and after a learned potential has taken the relaxation's first steps. No distortion of lower symmetry was looked for, except any that an order of spins or orbitals brings, so the crystal may be unstable against one.", "A rougher run with slight opposed spins ended close enough in energy to parallel spins that those may not be the lowest, so the kind of order isn't decided.", "Through its 4 P, Ba1 shares edges with 6 Ba, and corners with 16 Ba (Ba–P–Ba 71 to 141°). Through its 3 P, Ba2 shares edges with 3 Ba, and corners with 15 Ba (Ba–P–Ba 71 to 148°). Through its 3 P, Ba3 shares edges with 2 Ba, and corners with 17 Ba (Ba–P–Ba 71 to 148°).", "The crystal's strongest bonds, judged by their lengths, formed layers before its relaxation, and now form a three-dimensional network. A bond that joins them, Ba–P, has shortened from 4.13 to 3.51 Å.", "The relaxed crystal is itself among the listed phases, one from Alexandria.", "DFT often gives a metal weak moments that the real one lacks, so this one's may not be real."]}, "run_times": {"relaxation_and_ground_state": ["The learned potential PET-MAD, first guess at the structure, which DFT may not use (14 atoms): 13 s on 4 vCPUs (AMD EPYC).", "r²SCAN+rVV10 single point, 2 runs (14 atoms, 18 k-points, spin-polarised): 34 to 36 s each on 4 vCPUs (Intel Xeon).", "r²SCAN+rVV10 single point, 8 runs (light settings): from 8 s (14 atoms, 100 k-points) to 37 s (14 atoms, 100 k-points, spin-polarised) on 16 vCPUs, summing to 2.9 min.", "r²SCAN+rVV10 relaxation, 6 runs (14 atoms): from 14 s (90 k-points, 7 steps) to 61 s (90 k-points, spin-polarised, 8 steps) on 16 vCPUs, summing to 3.2 min.", "r²SCAN+rVV10 single point with band energies, 2 runs (14 atoms, 162 k-points, spin-polarised): 42 s (bands at 13 k-points) and 64 s (bands at 112 k-points) on 16 vCPUs.", "Together these used 2.2 vCPU-hours."]}}